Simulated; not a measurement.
{"formula": "BaHgBe2F8", "space_group": "C2/m", "property": "electric field gradients and quadrupole couplings", "method": {"name": "r²SCAN", "program": "dft", "known_error": "These runs use's own PAW data, which differ from the ground state's."}, "notes": ["The gradients are for atoms at rest. Vzz is the tensor's principal value of largest size. A coupling is the size of eQVzz/h, for the isotope's tabulated quadrupole moment Q (Stone, IAEA, INDC(NDS)-0833, 2021). A site's number counts its element's sites in the structure's order.", "Spin–orbit coupling is left out, which can move the gradients at and beside Hg. In our tests it moved some heavy elements' by next to nothing, and Bi's in Bi₂Se₃ by over half.", "We haven't compared a gradient at Hg with measurement, so the known error doesn't cover it.", "The remaining notes are on the crystal's structure and ground state.", "The gap of a halide in r²SCAN is typically 25 to 35% too narrow, by our tests.", "With spin–orbit coupling a gap in r²SCAN is usually too narrow, so it needn't be nearer the real one than the gap without."], "values": {"sites": {"Ba": {"Vzz_1e21_V_per_m2": -19.0, "asymmetry": 0.41, "isotope": "137Ba", "quadrupole_coupling_size_MHz": 109, "highest_NQR_line_MHz": 55.8}, "Hg": {"Vzz_1e21_V_per_m2": -19.6, "asymmetry": 0.63, "Vzz_axis": "at 23° to its shortest bond (to F)", "isotope": "201Hg", "quadrupole_coupling_size_MHz": 183, "highest_NQR_line_MHz": 97.7}, "Be": {"Vzz_1e21_V_per_m2": 0.096, "asymmetry": 0.75, "isotope": "9Be", "quadrupole_coupling_size_MHz": 0.123, "highest_NQR_line_MHz": 0.067}, "F1": {"Vzz_1e21_V_per_m2": 10.3, "asymmetry": 0.37}, "F2": {"Vzz_1e21_V_per_m2": 5.25, "asymmetry": 0.23}, "F3": {"Vzz_1e21_V_per_m2": 5.27, "asymmetry": 0.79}}}, "structure": {"cell": {"a": 7.758, "b": 5.361, "c": 8.292, "beta": 94.96}, "sites": [["Ba", "2a", 0, 0, 0], ["Hg", "2c", 0, 0, 0.5], ["Be", "4i", 0.4007, 0, 0.7332], ["F", "4i", 0.2808, 0, 0.575], ["F", "4i", 0.3205, 0, 0.8997], ["F", "8j", -0.0138, 0.2617, 0.2684]], "relaxed_in": "r²SCAN", "starting_structure": "a calculated one from the Alexandria database"}, "ground_state": {"method": "r²SCAN", "program": "dft", "energy_above_hull_meV_per_atom": 51, "magnetic_order": "none"}, "run_times": {"this_property": ["r²SCAN single point with electric field gradients (12 atoms, 256 k-points): 14 s on 4 vCPUs (Intel Xeon)."]}}